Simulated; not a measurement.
{"formula": "Na2CoPt2O6", "space_group": "C2/m", "property": "effective masses", "method": {"name": "r²SCAN+U without spin–orbit coupling or phonons, as the bare bands' conductivity masses, averaged over each edge's carriers at 300 K", "program": "The DFT code and BoltzTraP2 26.3.1"}, "notes": ["A carrier's mass is the harmonic mean over directions.", "The distance to the next band is the least at one k-point, among the states within 0.1 eV of the edge.", "A density-of-states mass is that of one band with both spins which would hold as many carriers.", "Spin–orbit coupling on its heavy atoms can change the masses markedly.", "The moments are held in their order, which a real crystal may have lost at 300 K. Another order, even of nearly the same energy, can halve or double a heavy mass.", "These masses can depend strongly on the U, and with the same U two codes differed by a quarter in one of our tests. Real carriers in such a crystal may hop as small polarons, which are left out.", "Coordinates of k are in the reciprocal axes of the conventional cell.", "The remaining notes are on the crystal's structure and ground state.", "In our tests on oxides, the gap in r²SCAN with a U missed measured ones by 0.5 eV on average, and was about as often too wide as too narrow.", "r²SCAN+U can choose the wrong magnetic order, or give one to a crystal that really has none."], "caution": "Some of these results are doubtful; see the notes after them.", "structure": {"cell": {"a": 5.318, "b": 9.354, "c": 5.586, "beta": 108.26}, "sites": [["Na", "4g", 0, 0.1638, 0], ["Co", "2c", 0, 0, 0.5], ["Pt", "4h", 0, 0.3347, 0.5], ["O", "4i", 0.2738, 0, 0.3079], ["O", "8j", 0.2332, 0.1747, 0.6941]], "relaxed_in": "r²SCAN+U (U = 2.3 eV on Co)", "starting_structure": "a calculated one from the Alexandria database"}, "values": {"electron_mass_mₑ": 1.7, "electron_masses_by_direction_mₑ": {"along b": 1.3, "at 16° from a": 1.4, "at 16° from the normal to the ab plane": 3.3}, "electron_density_of_states_mass_mₑ": 2.8, "effective_density_of_conduction_states_at_300_K_per_cm3": 1.2e+20, "conduction_bottom_at": "near k = (0.7, 0, −0.32)", "distance_to_the_next_conduction_band_of_its_spin_eV": 0.47, "distance_to_the_conduction_bottom_of_the_other_spin_eV": 0.0, "hole_mass_mₑ": 6.7, "hole_masses_by_direction_mₑ": {"at 16° from [10−1]": 4.0, "along b": 7.2, "at 13° from [101]": 17}, "hole_density_of_states_mass_mₑ": 7.0, "effective_density_of_valence_states_at_300_K_per_cm3": 4.6e+20, "valence_top_at": "near k = (0.29, 1, −0.07)", "distance_to_the_next_valence_band_of_its_spin_eV": 0.13, "distance_to_the_valence_top_of_the_other_spin_eV": 0.14}, "ground_state": {"method": "r²SCAN+U", "program": "dft", "energy_above_hull_meV_per_atom": 0, "magnetic_order": "ferromagnetic", "kind_of_order_is_decided_in_this_method": false}, "notes_on_the_results": {"notes": ["HSE06 puts the valence top at Γ, so the holes' masses may differ from these.", "The remaining notes are on the crystal's structure and ground state.", "The magnetic order is undecided, since the lowest states are too close to rank with confidence."], "on_the_method": {"known_error": "We have no test on magnets or on bands as narrow as its holes', whose masses depend strongly on the functional and the U, and whose real carriers often hop as small polarons."}}, "run_times": {"this_property": ["r²SCAN+U single point with band energies, 6 runs (11 atoms, 288 k-points, spin-polarised): from 6 s (bands at 2 k-points) to 28 s (bands at 320 k-points) on 16 vCPUs, summing to 96 s.", "BoltzTraP2, band interpolation and Boltzmann transport (11 atoms, 12 bands, 627 irreducible k-points): 13 s on 4 vCPUs (AMD EPYC).", "Together these used 26 vCPU-minutes."]}}